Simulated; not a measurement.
{"formula": "La2WO6", "space_group": "P2_12_12_1", "property": "relaxed structure and formation energy", "method": {"name": "r²SCAN", "program": "dft", "known_error": "On oxides and halides in our tests, it missed measured formation enthalpies by 0.07 eV per atom and volumes by 1% on average. Its competing phases and elements may have used any of our builds. Put on one zero, their energies agreed within 0.13 meV per atom in nine of ten, but about one magnetic run in fifty ended in another state."}, "notes": ["The values with spin–orbit coupling rest on a further run, with no atom moved. All the others leave it out.", "The hull is built from a list of measured and predicted phases of these elements, in the same method. Most of those were relaxed by a learned potential and then loosely by DFT, which in a few left the potential's cell as it was.", "In our tests the cohesive energies of 22 transition metals missed by 0.4 eV per atom on average, and a compound carries its elements' errors in proportion.", "A label such as La1 counts that element's sites, in the structure's order.", "A crystal with this formula and space group has been made, but this one began from another, predicted structure, and needn't have the same arrangement of atoms.", "The formation energy is relative to double hcp La, bcc W and O₂ molecules.", "The relaxed crystal is itself among the listed phases, one from the Materials Project.", "In a wide-gap oxide of Ti, V, Nb, Ta, Mo or W, the gap in r²SCAN is typically 0 to 15% below the measured edge of absorption, by our tests."], "structure": {"cell": {"a": 5.468, "b": 9.042, "c": 21.733}, "sites": [["La", "4a", 0.0032, 0.239, 0.2993], ["La", "4a", 0.0362, 0.7493, 0.9326], ["La", "4a", 0.0326, 0.0865, 0.0653], ["La", "4a", 0.071, 0.113, 0.8357], ["W", "4a", 0.0108, 0.4876, 0.8123], ["W", "4a", 0.0574, 0.482, 0.0576], ["O", "4a", 0.1036, 0.823, 0.4032], ["O", "4a", 0.124, 0.843, 0.6345], ["O", "4a", 0.1691, 0.628, 0.7573], ["O", "4a", 0.18, 0.1016, 0.3808], ["O", "4a", 0.2067, 0.1274, 0.6419], ["O", "4a", 0.1894, 0.0434, 0.4976], ["O", "4a", 0.2136, 0.3363, 0.7815], ["O", "4a", 0.2297, 0.3327, 0.0199], ["O", "4a", 0.2415, 0.982, 0.7477], ["O", "4a", 0.2661, 0.6122, 0.0047], ["O", "4a", 0.2295, 0.454, 0.6199], ["O", "4a", 0.2595, 0.5589, 0.8702]], "relaxed_in": "r²SCAN", "before_relaxation": {"source": "a calculated one from the Alexandria database", "space_group": "P2_12_12_1", "cell": {"a": 5.51, "b": 9.223, "c": 21.959}, "sites": [["La", "4a", 0.006, 0.2245, 0.2974], ["La", "4a", 0.0155, 0.7463, 0.9306], ["La", "4a", 0.0226, 0.0999, 0.0653], ["La", "4a", 0.0532, 0.1155, 0.8357], ["W", "4a", 0.0124, 0.488, 0.8119], ["W", "4a", 0.036, 0.4902, 0.0583], ["O", "4a", 0.1251, 0.8269, 0.4033], ["O", "4a", 0.1444, 0.8439, 0.6372], ["O", "4a", 0.1838, 0.6258, 0.7585], ["O", "4a", 0.1908, 0.107, 0.3833], ["O", "4a", 0.2068, 0.1338, 0.649], ["O", "4a", 0.215, 0.0355, 0.5005], ["O", "4a", 0.2189, 0.3325, 0.7829], ["O", "4a", 0.2224, 0.3431, 0.0205], ["O", "4a", 0.2261, 0.9749, 0.7534], ["O", "4a", 0.2273, 0.6309, 0.0099], ["O", "4a", 0.2402, 0.4549, 0.623], ["O", "4a", 0.248, 0.5496, 0.875]]}}, "values": {"formation_energy_eV_per_atom": -3.258, "energy_above_hull_meV_per_atom": 16, "cohesive_energy_eV_per_atom": 6.91, "band_gap_eV": 3.66, "gap_is_direct": true, "least_direct_gap_eV": 3.66, "density_g_per_cm3": 6.89, "volume_Å3_per_atom": 14.92, "magnetic_order": "none", "formation_energy_with_spin_orbit_eV_per_atom": -3.252, "band_gap_with_spin_orbit_eV": 3.6, "least_direct_gap_with_spin_orbit_eV": 3.6, "dimensions_of_bonding": 3, "is_polar": false, "nearest_neighbours_Å": {"W–O": 1.84, "La–O": 2.34}, "neighbours": {"La1": "8 O at 2.34 to 3.08 Å", "La2": "8 O at 2.34 to 2.79 Å", "La3": "8 O at 2.37 to 2.92 Å", "La4": "7 O at 2.38 to 2.57 Å", "W1 and W2": "6 O at 1.84 to 2.16 Å", "O1, O2, O3, O7 and O8": "1 W at 1.84 to 1.95 Å and 2 La at 2.34 to 2.66 Å", "O4 and O12": "1 W at 1.96 to 2.16 Å and 3 La at 2.34 to 2.72 Å", "O5 and O10": "1 W at 2.00 Å and 3 La (2 at 2.36 to 2.39 and 1 at 2.77 to 2.92 Å)", "O6 and O11": "1 W at 1.88 to 1.89 Å and 3 La at 2.39 to 2.89 Å", "O9": "1 W at 1.90 Å and 3 La (1 at 2.43, 1 at 2.68 and 1 at 3.08 Å)"}, "shortest_distances_of_other_pairs_Å": {"La–W": 3.44, "La–La": 3.84}, "lowest_mixture_of_other_formulas": [{"formula": "La2W2O9", "space_group": "P2_1/c", "share_of_atoms": 0.578, "formation_energy_eV_per_atom": -3.036, "structure_is_by_analogy": true}, {"formula": "La6WO12", "space_group": "R-3", "share_of_atoms": 0.422, "formation_energy_eV_per_atom": -3.503, "structure_is_from": "the Materials Project"}], "energy_above_that_mixture_meV_per_atom": -25}, "measured": ["Measured on La2WO6 (phase not stated): formation enthalpy -2807 kJ/mol.", "Measured on La2WO6 (Pmn21): volume 15.04 Å³/atom (298 K, diffraction)."], "notes_on_the_results": {"notes": ["DFT reaches this structure both by itself and after a learned potential has taken the relaxation's first steps. No distortion of lower symmetry was looked for, except any that an order of spins or orbitals brings, so the crystal may be unstable against one.", "Through its 7 to 8 O, each La shares edges with 3 to 8 La and 3 to 4 W, and corners with 0 to 4 La and 0 to 2 W. Through its 6 O, W1 shares edges with 6 La, and corners with 3 La. Through its 6 O, W2 shares edges with 7 La, and corners with 2 La.", "The crystal lies 16 meV per atom above another structure of this formula, one from the Materials Project in space group P2_12_12_1 too but with its atoms arranged differently. That structure has a formation energy of −3.274 eV per atom and 14.9 Å³ per atom, and is listed with 36 atoms in its primitive cell. On its own mesh of k-points, that structure's gap is 3.8 eV in r²SCAN.", "The La₂W₂O₉ in the mixture lies 4 meV per atom below a measured form, which is in space group P-1 (COD 1507758).", "No moments survive from a start with parallel spins.", "The band gap is direct, at Γ."]}, "run_times": {"relaxation_and_ground_state": ["The learned potential PET-MAD, first guess at the structure, which DFT may not use (72 atoms): 25 s on 4 vCPUs (Intel Xeon).", "r²SCAN single point, 3 runs (72 atoms): from 51 s (12 k-points, spin-polarised) to 82 s (40 k-points) on 16 vCPUs (Intel Xeon), summing to 3.3 min.", "r²SCAN single point (72 atoms, 8 k-points): 65 s on 4 vCPUs (Intel Xeon).", "r²SCAN relaxation, 2 runs (72 atoms): 31 s (8 k-points, 7 steps) and 73 s (12 k-points, 8 steps) on 16 vCPUs (Intel Xeon).", "r²SCAN single point with band energies, 2 runs (72 atoms, 12 k-points): 1.8 min (bands at 9 k-points) and 2.5 min (bands at 36 k-points) on 16 vCPUs (Intel Xeon).", "r²SCAN+SOC single point with band energies (72 atoms, 8 k-points, bands at 13 k-points): 5.2 min on 16 vCPUs (Intel Xeon).", "Together these used 4.0 vCPU-hours."]}}